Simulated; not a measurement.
{"formula": "BaZnCm2O5", "space_group": "I4/mcm", "property": "refractive index and optical absorption", "method": {"name": "r²SCAN by independent particles, moved to HSE06's gap, without excitons, local fields, phonons or spin–orbit coupling", "program": "dft", "known_error": "We have no test on magnets, and in our tests on 54 other crystals with direct gaps over 1.2 eV, it missed the refractive index measured below the gap by 3% on average."}, "notes": ["In a magnet one shift for all transitions is crude, and those within an ion's own shell, which colour many such crystals, are missing. If p, d or f levels of Cm form a band edge, spin–orbit coupling mixes them, which can brighten a weak or forbidden transition, though not one that parity forbids, and can shrink the spread between polarisations. r²SCAN misplaces the f levels of Cm, so the transitions from or to them are unreliable.", "Spin–orbit coupling, which is left out, narrows the band gap by an estimated 0.32 eV, and may move the onsets by as much.", "The onsets share the error of HSE06's gap. We have no test on such magnets, and in our tests on four magnetic dioxides of actinides HSE06 missed the measured gap by 0.3 eV on average.", "Coordinates of k are in the reciprocal axes of the conventional cell.", "The remaining notes are on the crystal's structure and ground state.", "Nearly all the compounds of Cm from which the hull is built are copies of like elements' compounds, so a missing competing phase is likelier than usual.", "The gap in r²SCAN is typically 20 to 30% too narrow, by our tests.", "With spin–orbit coupling a gap in r²SCAN is usually too narrow, so it needn't be nearer the real one than the gap without.", "r²SCAN can choose the wrong magnetic order, or give one to a crystal that really has none."], "structure": {"cell": {"a": 6.71, "c": 11.551}, "sites": [["Ba", "4a", 0, 0, 0.25], ["Zn", "4b", 0, 0.5, 0.25], ["Cm", "8h", 0.1739, 0.6739, 0], ["O", "4c", 0, 0, 0], ["O", "16l", 0.1458, 0.6458, 0.3688]], "relaxed_in": "r²SCAN", "starting_structure": "a guess, made by putting other elements into another crystal's structure, with its cell estimated from like compounds, by learned potentials and a fit to DFT's volumes"}, "values": {"refractive_index_at_long_wavelengths": 2.11, "electronic_permittivity": 4.46, "refractive_index_at_589_nm": 2.16, "refractive_index_at_589_nm_by_polarisation": {"across c": 2.17, "along c": 2.14}, "birefringence_at_long_wavelengths": 0.024, "birefringence_at_589_nm": 0.027, "abbe_number": 34, "onset_of_direct_absorption_at_1_per_μm_eV": 4.83, "onset_above_band_gap_eV": 0.35, "onset_of_direct_absorption_at_10_per_μm_eV": 5.03, "direct_absorption_at_589_nm_per_μm": 0, "efficiency_of_an_ideal_solar_cell_0.5_μm_thick_by_direct_absorption_percent": 0.0}, "ground_state": {"method": "r²SCAN", "program": "dft", "energy_above_hull_meV_per_atom": 0, "magnetic_order": "antiferromagnetic"}, "notes_on_the_results": {"notes": ["Every transition is moved up by 1.19 eV, which makes the least direct gap 4.67 eV, as in HSE06. The band gap in HSE06 is 4.48 eV, and without phonons nothing is absorbed between the two.", "The transition across r²SCAN's least direct gap, at the zone-boundary point k = (0.5, 0.5, 0), is forbidden or nearly so: its Kane energy 2|p|²/m is under 0.01 eV. The first transition at that point whose mean Kane energy is 1 eV or more lies 2.73 eV higher.", "Some polarisation reaches 1 per μm at 4.80 eV, and at 4.97 eV all of them do, a spread of 0.17 eV. By axis, it is first reached at 4.80 eV across c and 4.97 eV along c.", "Up to 12 eV, the mean ε₂, smoothed by 0.1 eV, has peaks of 3.3 at 5.8 eV, 5.6 at 9.6 eV and 4.9 at 10.9 eV."]}, "run_times": {"this_property": ["HSE06 single point with band energies (18 atoms, 3×3×3 k-mesh, bands at 6 k-points, spin-polarised): 4.5 min on 16 vCPUs (Intel Xeon).", "r²SCAN single point with independent-particle optics, 2 runs (18 atoms, 144 k-points, spin-polarised): 61 s (1 k-point for the optics, 87 empty bands) and 26 min (114 empty bands, k·p interpolation between the k-points) on 16 vCPUs (Intel Xeon).", "Together these used 8.4 vCPU-hours."]}}